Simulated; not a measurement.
{"formula": "Zr2Pt2AlSb", "space_group": "I-42d", "property": "band gap", "method": {"name": "HSE06, without phonons or spin–orbit coupling, but for the values that name the coupling", "program": "dft", "known_error": "In our tests on nine compounds of Pd, Pt or Ir without moments, none an oxide, fluoride or chloride, HSE06 missed the measured gap by 0.3 eV on average, either way."}, "notes": ["The change that spin–orbit coupling makes to the gap is from HSE06 made self-consistent with it."], "structure": {"cell": {"a": 6.3, "c": 12.602}, "sites": [["Zr", "8c", 0, 0, 0.2459], ["Pt", "8d", 0.2382, 0.25, 0.125], ["Al", "4a", 0, 0, 0], ["Sb", "4b", 0, 0, 0.5]], "relaxed_in": "r²SCAN", "starting_structure": "a calculated one from the Open Quantum Materials Database"}, "values": {"band_gap_eV": 1.44, "gap_type": "direct", "valence_top_at": "Γ", "conduction_bottom_at": "Γ", "least_direct_gap_eV": 1.44, "band_gap_with_spin_orbit_eV": 1.32, "least_direct_gap_with_spin_orbit_eV": 1.32}, "ground_state": {"method": "r²SCAN", "program": "dft", "energy_above_hull_meV_per_atom": 0, "band_gap_eV": 1.23, "band_gap_with_spin_orbit_eV": 1.11, "magnetic_order": "none"}, "run_times": {"this_property": ["HSE06 single point with band energies, 2 runs (12 atoms): 23 s (16 k-points, bands at 2 k-points) and 57 s (75 k-points, bands at 4 k-points) on 16 vCPUs (AMD EPYC).", "HSE06+SOC single point with band energies (12 atoms, 16 k-points, bands at 2 k-points): 3.1 min on 16 vCPUs (AMD EPYC).", "Together these used 71 vCPU-minutes."]}}